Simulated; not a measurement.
{"material": "amorphous SiO₂/largely crystalline HfO₂ with an oxide layer of 75% Pb and 25% Ce", "family": "dipole layers between amorphous silica and largely crystalline hafnia", "design": {"dopant": "Pb", "codopant": "Ce", "share": 25}, "added_cations_1e14_per_cm2": {"Ce": 1.81, "Pb": 5.44}, "method": "Learned potentials made this structure. NEP89 quenched the two films, and PET-MAD relaxed them, and then, with every mass set to 25 u, melted the middle of the stack at 5000 K, held it at 3200 K for 4.5 ps, cooled it to 1400 K in 9 ps and then to 100 K, and relaxed it. r²SCAN at 500 eV (PAW, Γ point, dipole correction) then relaxed it for up to 12 steps, towards 0.12 eV/Å. Atoms tagged 0 stayed where the potentials put them, and those tagged 2 moved as one body. The undoped stacks' and crystalline oxides' values were calculated beforehand in the DFT code, with the same PAW files. A threshold shift is the vacuum step of a blank, which is the same stack with a layer of HfO₂, less this stack's.", "check_against_measurements": "This method missed its check: for six elements, differences between mean shifts were 0.32 V off, where 0.25 was allowed and predicting no change gives 0.44. That supports a large change's direction, and not its size. The other quantities are unchecked. No measured shift was compared for Ce. No measured shift was compared for Pb.", "limits": "There is no silicon channel, gate metal or fixed charge, and the layer was put at the interface by hand. The potentials have no explicit long-range electrostatics. PET-MAD's energies favour large dipoles more than r²SCAN's do, so it probably exaggerates differences between layers. The slab's free faces can set its gap. The melt's height is fixed by an assumed volume for each oxide, which the added thickness mostly repeats.", "note": "This is one small glass. Its step scatters from glass to glass by 0.6 to 1.2 V, depending on the layer, so only the mean of many is a prediction. A state's shares are as the DFT code divides it among the atoms, and another division would give other shares.", "zero_of_the_shifts": "The blank only adds HfO₂ to HfO₂, which should shift nothing, yet its vacuum step lies 0.26 ± 0.05 V from that of the stack with no layer, for an unknown cause. So the zero of these shifts is unsure by about that much, and those from the blank were mostly more negative than the measured ones.", "threshold_shift_of_all_cells_V": {"mean": -0.707, "standard_error": 0.065, "cells": 122, "mean_from_the_stack_with_no_layer": -0.448}, "r2SCAN": {"vacuum_step_hafnia_less_silica_eV": -1.108, "slab_gap_eV": 1.25, "highest_filled_state_shares": {"O": 0.64, "Si": 0.01, "Hf": 0.02, "Pb": 0.33, "Ce": 0.0}, "lowest_empty_state_shares": {"O": 0.04, "Si": 0.0, "Hf": 0.0, "Pb": 0.0, "Ce": 0.95}, "threshold_shift_V": -0.891, "largest_force_left_eV_per_angstrom": 0.169, "dopants": {"Ce": {"effective_coordination_number": 6.2, "oxygen_bond_angstrom": 2.279, "share_of_its_oxygens_on_Si": 0.08, "share_of_its_oxygens_on_Hf": 0.92}, "Pb": {"effective_coordination_number": 3.56, "oxygen_bond_angstrom": 2.318, "share_of_its_oxygens_on_Si": 0.35, "share_of_its_oxygens_on_Hf": 0.71}}, "Si_O_Si_bridges": 45, "oxygens_on_one_Si": 6, "O_O_bonds": 0}, "HSE06_on_that_structure": {"vacuum_step_hafnia_less_silica_eV": -1.172, "slab_gap_eV": 2.446}, "structure_from_the_learned_potentials": {"cell_angstrom": [10.5, 10.5, 30.0], "elements": "O O O O Si O O Si O O O Si O O Si O O Si O O O O O O O O O O Si O Si O Si O O Si O Si O O O O Si O Si O O Si O O Si Si Si O O Si O O O O O Si Si O Si Si O Si Si Si O O O O O O O O O O O Hf Hf O Hf Hf O O O O O O O O O O O O O Hf O Hf O Hf O O O Hf O O O O Hf O O O O O Hf O Hf O Hf Hf Hf Hf Hf Hf Hf Hf O O O Hf Hf O O Hf O O O Hf O Hf Pb O Pb O Pb Pb O O O Pb O O Ce O O O Ce Pb", "tags": "101111010100111100110011010010011000100010010101010101110000000101001001112111112221212111222121222222121211122211112212112111112122122222221112111111111111111111", "positions_angstrom": [[1.365, 2.005, 10.028], [8.316, 8.392, 5.64], [6.355, 1.658, 12.948], [2.142, 0.56, 12.029], [2.584, 1.911, 11.141], [7.954, 3.716, 12.787], [6.318, 6.711, 5.461], [7.135, 2.791, 13.855], [1.421, 1.264, 5.715], [6.317, 0.454, 10.547], [6.534, 1.057, 6.14], [5.37, 5.598, 6.153], [4.202, 9.462, 10.409], [4.515, 5.294, 9.841], [9.065, 9.078, 12.981], [10.414, 3.092, 12.667], [9.181, 1.003, 5.781], [1.27, 0.757, 9.012], [7.72, 9.969, 12.664], [8.532, 1.58, 11.41], [0.269, 9.429, 5.916], [5.67, 9.144, 5.948], [8.707, 7.597, 12.382], [3.135, 7.401, 9.284], [2.613, 5.385, 7.756], [6.735, 6.432, 10.925], [7.86, 4.992, 8.317], [8.038, 2.604, 7.498], [5.235, 5.814, 11.239], [3.978, 0.631, 5.916], [2.709, 4.539, 6.372], [9.236, 6.302, 10.133], [3.454, 8.084, 10.724], [3.137, 3.019, 6.669], [5.168, 0.045, 8.213], [8.206, 8.943, 8.54], [1.087, 9.916, 9.876], [0.126, 0.5, 6.298], [1.202, 4.577, 5.779], [2.591, 0.856, 8.085], [2.688, 3.223, 11.98], [9.595, 8.329, 7.961], [6.825, 8.054, 6.222], [4.359, 7.147, 11.661], [2.78, 1.459, 6.584], [3.96, 1.522, 10.31], [8.992, 4.563, 5.978], [8.134, 7.212, 10.893], [10.44, 6.802, 5.987], [9.325, 9.158, 14.566], [10.389, 5.257, 6.46], [1.292, 9.785, 11.486], [3.793, 6.082, 8.596], [10.387, 9.659, 12.245], [9.297, 3.787, 10.302], [7.197, 0.77, 11.842], [3.939, 5.173, 5.484], [8.042, 10.459, 7.974], [7.034, 8.044, 7.851], [0.086, 0.824, 7.911], [4.993, 6.322, 7.553], [9.786, 8.22, 6.346], [7.77, 4.099, 6.967], [8.092, 8.672, 10.122], [9.235, 4.966, 9.186], [4.879, 0.284, 9.807], [6.305, 4.276, 6.309], [5.329, 0.082, 6.59], [9.089, 3.07, 11.747], [7.97, 1.132, 6.862], [10.423, 5.112, 8.095], [2.124, 8.396, 11.63], [6.254, 7.082, 19.141], [9.899, 3.619, 20.928], [5.793, 7.124, 24.485], [3.669, 6.936, 16.63], [4.753, 3.582, 20.92], [7.333, 9.396, 19.702], [4.81, 0.136, 20.844], [7.044, 1.112, 17.561], [8.556, 1.872, 22.722], [1.836, 8.869, 24.111], [4.422, 0.121, 23.012], [4.061, 5.315, 18.976], [9.67, 3.622, 23.012], [5.583, 5.385, 20.293], [5.834, 5.367, 22.529], [9.888, 7.17, 20.856], [9.913, 1.969, 18.891], [9.814, 9.027, 18.925], [8.235, 7.118, 24.537], [2.983, 0.12, 24.536], [3.307, 5.371, 22.724], [7.581, 5.182, 20.239], [0.542, 7.122, 24.483], [1.832, 0.231, 20.041], [5.793, 3.62, 24.487], [0.585, 8.868, 22.526], [2.984, 3.62, 24.539], [1.835, 5.37, 24.111], [8.234, 0.12, 24.535], [7.088, 8.869, 24.112], [0.857, 7.16, 15.838], [1.836, 1.868, 24.111], [1.795, 3.54, 19.934], [0.584, 5.371, 22.525], [9.875, 0.158, 20.865], [0.731, 8.804, 20.348], [4.615, 7.099, 20.955], [3.306, 1.871, 22.723], [8.558, 8.869, 22.722], [8.555, 5.371, 22.721], [6.909, 2.93, 16.874], [6.216, 3.46, 15.012], [8.557, 3.825, 17.302], [1.743, 8.635, 18.455], [8.234, 3.622, 24.539], [5.834, 1.862, 22.529], [5.55, 8.802, 20.311], [0.583, 1.861, 22.527], [3.19, 7.067, 18.458], [4.287, 8.933, 18.718], [7.086, 1.868, 24.113], [8.608, 0.323, 18.981], [2.978, 10.45, 18.413], [0.823, 5.358, 20.299], [0.649, 1.888, 20.445], [8.486, 3.62, 19.379], [4.421, 3.621, 23.015], [5.542, 1.938, 20.161], [2.984, 7.12, 24.537], [5.834, 8.868, 22.529], [9.101, 7.128, 17.127], [9.672, 0.121, 23.01], [7.086, 5.37, 24.113], [3.306, 8.87, 22.722], [0.543, 3.622, 24.481], [4.422, 7.122, 23.012], [5.794, 0.121, 24.485], [0.542, 0.12, 24.483], [1.568, 5.674, 18.136], [10.436, 5.642, 16.893], [1.896, 7.054, 20.397], [9.672, 7.121, 23.01], [7.432, 10.222, 15.585], [5.264, 4.766, 12.416], [3.793, 3.847, 13.754], [8.166, 1.936, 14.866], [0.014, 2.248, 14.794], [2.988, 7.592, 14.695], [6.229, 3.567, 18.654], [4.146, 1.598, 18.669], [7.56, 1.839, 20.068], [0.42, 5.454, 13.247], [9.81, 5.268, 18.932], [0.056, 4.423, 15.316], [8.357, 7.185, 19.177], [1.901, 0.134, 16.792], [2.499, 5.66, 13.84], [9.158, 10.453, 16.978], [0.235, 9.06, 16.671], [3.02, 3.68, 17.96]]}, "structure_after_r2SCAN": {"cell_angstrom": [10.5, 10.5, 30.0], "elements": "O O O O Si O O Si O O O Si O O Si O O Si O O O O O O O O O O Si O Si O Si O O Si O Si O O O O Si O Si O O Si O O Si Si Si O O Si O O O O O Si Si O Si Si O Si Si Si O O O O O O O O O O O Hf Hf O Hf Hf O O O O O O O O O O O O O Hf O Hf O Hf O O O Hf O O O O Hf O O O O O Hf O Hf O Hf Hf Hf Hf Hf Hf Hf Hf O O O Hf Hf O O Hf O O O Hf O Hf Pb O Pb O Pb Pb O O O Pb O O Ce O O O Ce Pb", "tags": "101111010100111100110011010010011000100010010101010101110000000101001001112111112221212111222121222222121211122211112212112111112122122222221112111111111111111111", "positions_angstrom": [[1.357, 2.002, 10.029], [8.316, 8.392, 5.64], [6.427, 1.721, 12.796], [2.17, 0.571, 12.021], [2.587, 1.917, 11.122], [8.114, 3.73, 12.655], [6.318, 6.711, 5.461], [7.233, 2.842, 13.68], [1.421, 1.264, 5.715], [6.385, 0.478, 10.47], [6.534, 1.057, 6.14], [5.37, 5.598, 6.153], [4.327, 9.433, 10.448], [4.509, 5.233, 9.797], [9.124, 9.073, 12.882], [10.545, 2.955, 12.613], [9.181, 1.003, 5.781], [1.27, 0.757, 9.012], [7.78, 9.987, 12.603], [8.631, 1.554, 11.297], [0.269, 9.429, 5.916], [5.67, 9.144, 5.948], [8.715, 7.578, 12.365], [3.17, 7.41, 9.284], [2.613, 5.385, 7.756], [6.755, 6.424, 10.844], [7.86, 4.992, 8.317], [8.038, 2.604, 7.498], [5.298, 5.733, 11.157], [3.978, 0.631, 5.916], [2.709, 4.539, 6.372], [9.256, 6.294, 10.126], [3.539, 8.074, 10.715], [3.137, 3.019, 6.669], [5.168, 0.045, 8.213], [8.206, 8.943, 8.54], [1.204, 9.891, 9.84], [0.126, 0.5, 6.298], [1.202, 4.577, 5.779], [2.591, 0.856, 8.085], [2.704, 3.283, 11.912], [9.595, 8.329, 7.961], [6.825, 8.054, 6.222], [4.391, 7.042, 11.611], [2.78, 1.459, 6.584], [3.971, 1.5, 10.32], [8.992, 4.563, 5.978], [8.156, 7.202, 10.877], [10.44, 6.802, 5.987], [9.478, 9.217, 14.434], [10.389, 5.257, 6.46], [1.366, 9.773, 11.451], [3.793, 6.082, 8.596], [10.414, 9.62, 12.082], [9.42, 3.765, 10.244], [7.286, 0.784, 11.752], [3.939, 5.173, 5.484], [8.042, 10.459, 7.974], [7.034, 8.044, 7.851], [0.086, 0.824, 7.911], [4.993, 6.322, 7.553], [9.786, 8.22, 6.346], [7.77, 4.099, 6.967], [8.102, 8.666, 10.118], [9.235, 4.966, 9.186], [4.922, 0.285, 9.806], [6.305, 4.276, 6.309], [5.329, 0.082, 6.59], [9.245, 3.015, 11.678], [7.97, 1.132, 6.862], [10.423, 5.112, 8.095], [2.229, 8.406, 11.641], [6.873, 7.319, 18.591], [10.546, 3.884, 20.39], [6.45, 7.35, 23.959], [4.405, 7.135, 16.245], [5.401, 3.784, 20.414], [8.051, 9.524, 19.369], [5.445, 0.364, 20.314], [7.291, 1.193, 17.537], [9.213, 2.099, 22.196], [2.493, 9.096, 23.585], [5.079, 0.347, 22.486], [4.681, 5.513, 18.511], [10.326, 3.849, 22.486], [6.246, 5.568, 19.771], [6.491, 5.593, 22.003], [10.541, 7.351, 20.297], [10.565, 2.167, 18.407], [10.471, 9.28, 18.435], [8.892, 7.345, 24.011], [3.64, 0.346, 24.01], [3.964, 5.597, 22.198], [8.26, 5.456, 19.694], [1.199, 7.348, 23.957], [2.477, 0.476, 19.565], [6.45, 3.846, 23.961], [1.242, 9.095, 22.0], [3.64, 3.846, 24.013], [2.492, 5.596, 23.585], [8.891, 0.346, 24.009], [7.745, 9.095, 23.586], [1.553, 7.632, 15.362], [2.493, 2.094, 23.585], [2.418, 3.801, 19.418], [1.241, 5.597, 21.999], [10.518, 0.395, 20.374], [1.4, 9.037, 19.836], [5.25, 7.327, 20.401], [3.963, 2.098, 22.197], [9.215, 9.096, 22.196], [9.212, 5.597, 22.195], [7.235, 2.92, 16.568], [6.375, 3.612, 14.821], [9.014, 3.603, 16.782], [2.412, 8.892, 17.963], [8.891, 3.848, 24.013], [6.491, 2.088, 22.003], [6.2, 9.029, 19.809], [1.24, 2.088, 22.001], [3.902, 7.335, 18.055], [4.947, 9.227, 18.218], [7.743, 2.095, 23.587], [9.2, 0.556, 18.657], [3.598, 10.711, 17.931], [1.419, 5.624, 19.739], [1.311, 2.152, 19.935], [9.133, 3.842, 18.84], [5.078, 3.848, 22.489], [6.201, 2.142, 19.636], [3.64, 7.346, 24.011], [6.491, 9.094, 22.003], [9.772, 7.438, 16.638], [10.329, 0.347, 22.484], [7.743, 5.596, 23.587], [3.963, 9.096, 22.196], [1.2, 3.848, 23.955], [5.078, 7.348, 22.486], [6.451, 0.348, 23.959], [1.199, 0.347, 23.957], [2.223, 6.028, 17.691], [11.195, 6.071, 16.325], [2.54, 7.303, 19.938], [10.329, 7.347, 22.484], [7.672, 10.156, 15.516], [5.409, 4.639, 12.283], [4.066, 3.642, 13.702], [8.175, 1.934, 14.719], [0.046, 2.509, 14.972], [3.65, 7.575, 14.282], [6.846, 3.852, 18.28], [4.691, 1.922, 18.154], [8.245, 2.14, 19.685], [1.146, 5.136, 12.648], [10.43, 5.427, 18.25], [0.461, 4.711, 14.935], [8.987, 7.405, 18.659], [2.416, 0.45, 16.377], [2.941, 5.519, 13.899], [9.526, 10.74, 16.64], [0.758, 9.431, 16.253], [3.597, 3.948, 17.458]]}, "run_times": ["melt and quench of 2 cells with the learned potential PET-MAD, 64 runs (162 atoms): 2,190 to 7,304 s each on 4 vCPUs (AMD EPYC, Intel Xeon).", "r²SCAN relaxation, 128 runs (162 atoms): 320 to 14,587 s each on 16 vCPUs (AMD EPYC, Intel Xeon).", "HSE06 single point, 3 runs (162 atoms): 591 to 923 s each on 16 vCPUs (AMD EPYC)."]}